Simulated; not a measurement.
{"formula": "HfCu4Zn5", "space_group": "P4/mmm", "property": "relaxed structure and formation energy", "method": {"name": "r²SCAN", "program": "dft", "known_error": "On alloys and other crystals with few anions or none in our tests, it missed measured formation enthalpies by 0.05 eV per atom and volumes by 1.5% on average. Its competing phases and elements may have used any of our builds. Put on one zero, their energies agreed within 0.13 meV per atom in nine of ten, but about one magnetic run in fifty ended in another state."}, "notes": ["A learned potential took the relaxation's first steps, and DFT finished it. No distortion of lower symmetry was looked for, except any that an order of spins or orbitals brings, so the crystal may be unstable against one.", "The values with spin–orbit coupling rest on a further run, with no atom moved. All the others leave it out.", "The hull is built from a list of measured and predicted phases of these elements, in the same method. Most of those were relaxed by a learned potential and then loosely by DFT, which in a few left the potential's cell as it was.", "In our tests the cohesive energies of 22 transition metals missed by 0.4 eV per atom on average, and a compound carries its elements' errors in proportion.", "The states at the Fermi level are averaged over about 0.1 eV.", "A label such as Cu1 counts that element's sites, in the structure's order.", "The formation energy is relative to hcp Hf, fcc Cu and hcp Zn.", "Our list of phases has no other structure of this formula, so none was compared."], "values": {"formation_energy_eV_per_atom": -0.124, "energy_above_hull_meV_per_atom": 46, "cohesive_energy_eV_per_atom": 3.05, "band_gap_eV": 0.0, "states_at_fermi_level_per_eV_per_atom": 0.35, "unenhanced_sommerfeld_coefficient_mJ_per_K2_per_mol_of_atoms": 0.83, "density_g_per_cm3": 9.35, "volume_Å3_per_atom": 13.49, "magnetic_order": "none", "formation_energy_with_spin_orbit_eV_per_atom": -0.123, "band_gap_with_spin_orbit_eV": 0.0, "states_at_fermi_level_with_spin_orbit_per_eV_per_atom": 0.35, "dimensions_of_bonding": 3, "is_polar": false, "nearest_neighbours_Å": {"Cu–Zn": 2.53, "Hf–Zn": 2.88}, "neighbours": {"Hf": "8 Zn at 2.88 Å, 4 Hf at 2.98 Å and 2 Cu at 3.36 Å", "Cu1": "8 Zn (4 at 2.53 and 4 at 2.54 Å), 5 Cu (1 at 2.83 and 4 at 2.98 Å) and 1 Hf at 3.36 Å", "Cu2": "8 Zn (4 at 2.53 and 4 at 2.54 Å) and 6 Cu (1 at 2.82, 1 at 2.83 and 4 at 2.98 Å)", "Zn1": "8 Cu at 2.53 Å and 6 Zn (2 at 2.83 and 4 at 2.98 Å)", "Zn2": "4 Cu at 2.53 Å, 5 Zn (1 at 2.82 and 4 at 2.98 Å) and 4 Hf at 2.88 Å", "Zn3": "8 Cu at 2.54 Å and 6 Zn (1 at 2.82, 1 at 2.83 and 4 at 2.98 Å)"}, "lowest_mixture_of_other_formulas": [{"formula": "Cu5Zn8", "space_group": "I-43m", "share_of_atoms": 0.475, "formation_energy_eV_per_atom": -0.126, "structure_is_from": "the Materials Project"}, {"formula": "Hf6Cu7Zn16", "space_group": "Fm-3m", "share_of_atoms": 0.312, "formation_energy_eV_per_atom": -0.238, "structure_is_from": "the Materials Project"}, {"formula": "HfCu4Zn", "space_group": "F-43m", "share_of_atoms": 0.213, "formation_energy_eV_per_atom": -0.169, "structure_is_from": "OQMD"}], "energy_above_that_mixture_meV_per_atom": 46}, "structure": {"cell": {"a": 2.978, "c": 15.211}, "sites": [["Hf", "1a", 0, 0, 0], ["Cu", "2g", 0, 0, 0.2212], ["Cu", "2g", 0, 0, 0.4073], ["Zn", "1d", 0.5, 0.5, 0.5], ["Zn", "2h", 0.5, 0.5, 0.129], ["Zn", "2h", 0.5, 0.5, 0.3142]], "relaxed_in": "r²SCAN", "before_relaxation": {"source": "a calculated one from the Alexandria database", "space_group": "P4/mmm", "cell": {"a": 2.993, "c": 15.676}, "sites": [["Hf", "1a", 0, 0, 0], ["Cu", "2g", 0, 0, 0.2199], ["Cu", "2g", 0, 0, 0.4067], ["Zn", "1d", 0.5, 0.5, 0.5], ["Zn", "2h", 0.5, 0.5, 0.1269], ["Zn", "2h", 0.5, 0.5, 0.3135]]}}, "notes_on_the_results": {"notes": ["Weak moments appear on a coarse mesh of k-points, but not on the finest."]}, "run_times": {"relaxation_and_ground_state": ["The learned potential PET-MAD, first guess at the structure, which DFT may not use (10 atoms): 13 s on 4 vCPUs (Intel Xeon).", "r²SCAN single point, 7 runs (10 atoms): from 20 s (64 k-points, spin-polarised) to 52 s (676 k-points, spin-polarised) on 4 vCPUs (Intel Xeon), summing to 3.5 min.", "r²SCAN single point, 4 runs (20 atoms, 144 k-points, spin-polarised, light settings): 13 to 46 s each on 16 vCPUs, summing to 97 s.", "r²SCAN relaxation (10 atoms, 324 k-points, spin-polarised, 5 steps): 13 s on 16 vCPUs (Intel Xeon).", "r²SCAN single point with band energies (10 atoms, 507 k-points, bands at 169 k-points): 11 s on 16 vCPUs (Intel Xeon).", "r²SCAN single point with density of states (10 atoms, 162 k-points, 1,296-point k-mesh for the density of states): 30 s on 4 vCPUs (Intel Xeon).", "r²SCAN+SOC single point with density of states (10 atoms, 162 k-points, 1,296-point k-mesh for the density of states): 27 s on 16 vCPUs (Intel Xeon).", "Together these used 56 vCPU-minutes."]}}